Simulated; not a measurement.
{"formula": "Cs4AgAuF", "space_group": "P2_1/m", "property": "plasma frequency and Fermi velocity", "method": {"name": "r²SCAN", "program": "The DFT code and BoltzTraP2 26.3.1", "known_error": "In our tests on 28 metals, its plasma frequencies missed the measured ones by 13% in the median and were mostly too high, most of all in the magnets Fe and FeSn, at 1.7 and 2.6 times the measured."}, "notes": ["BoltzTraP2 interpolated the bands from 93 irreducible k-points. The sums over the Fermi surface are at 300 K, without spin–orbit coupling. The plasma frequency is Drude's, unscreened. All electrons are taken to have one mean free path λ, which isn't calculated. Correlations that make electrons heavier are left out."], "values": {"plasma_frequency_eV": 1.62, "rms_fermi_velocity_1e5_m_per_s": 2.68, "resistivity_times_mean_free_path_1e-16_ohm_m2": 52.7, "lowest_plasma_frequency_eV": 1.43, "highest_plasma_frequency_eV": 1.84, "resistivity_times_mean_free_path_along_best_axis_1e-16_ohm_m2": 40.2, "resistivity_times_mean_free_path_along_worst_axis_1e-16_ohm_m2": 66.6}, "structure": {"cell": {"a": 8.612, "b": 8.229, "c": 10.226, "beta": 107.03}, "sites": [["Cs", "2e", 0.0649, 0.25, 0.4144], ["Cs", "2e", 0.0753, 0.25, 0.8677], ["Cs", "4f", 0.4875, 0.0054, 0.7376], ["Ag", "2e", 0.7417, 0.25, 0.0559], ["Au", "2e", 0.7307, 0.25, 0.5602], ["F", "2e", 0.2575, 0.25, 0.6828]], "relaxed_in": "r²SCAN", "starting_structure": "a calculated one from the Alexandria database"}, "ground_state": {"method": "r²SCAN", "program": "dft", "energy_above_hull_meV_per_atom": 88, "magnetic_order": "none"}, "notes_on_the_results": {"notes": ["The plasma frequency is 1.84 eV at 14° from c, 1.57 at 14° from the normal to the bc plane and 1.43 along b, with a root mean square of 1.62. On their own k-mesh, these sums have 0.70 states per eV and atom at the Fermi level.", "The resistivity times λ is 40.2 × 10⁻¹⁶ Ω m² at 16° from c, 58.5 at 16° from the normal to the bc plane and 66.6 along b, with a harmonic mean of 52.7."]}, "run_times": {"this_property": ["r²SCAN single point with band energies, 3 runs (14 atoms, 72 k-points): from 22 s (bands at 39 k-points) to 3.2 min (bands at 320 k-points) on 16 vCPUs (Intel Xeon), summing to 4.2 min.", "BoltzTraP2, band interpolation and Boltzmann transport, 2 runs (14 atoms, 4 bands): 2 s (39 irreducible k-points) and 2 s (93 irreducible k-points) on 4 vCPUs (AMD EPYC).", "Together these used 67 vCPU-minutes."]}}